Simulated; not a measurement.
{"material": "amorphous SiO₂/largely crystalline HfO₂ with an oxide layer of 75% Lu and 25% Sr", "family": "dipole layers between amorphous silica and largely crystalline hafnia", "design": {"dopant": "Lu", "codopant": "Sr", "share": 25}, "added_cations_1e14_per_cm2": {"Lu": 5.44, "Sr": 1.81}, "method": "Learned potentials made this structure. NEP89 quenched the two films, and PET-MAD relaxed them, and then, with every mass set to 25 u, melted the middle of the stack at 5000 K, held it at 3200 K for 4.5 ps, cooled it to 1400 K in 9 ps and then to 100 K, and relaxed it. r²SCAN at 500 eV (PAW, Γ point, dipole correction) then relaxed it for up to 12 steps, towards 0.12 eV/Å. Atoms tagged 0 stayed where the potentials put them, and those tagged 2 moved as one body. The undoped stacks' and crystalline oxides' values were calculated beforehand in the DFT code, with the same PAW files. A threshold shift is the vacuum step of a blank, which is the same stack with a layer of HfO₂, less this stack's.", "check_against_measurements": "This method missed its check: for six elements, differences between mean shifts were 0.32 V off, where 0.25 was allowed and predicting no change gives 0.44. That supports a large change's direction, and not its size. The other quantities are unchecked. No measured shift was compared for Lu. Measured with Sr alone, in other stacks: the most negative of five caps of unknown dose (Kirsch et al., Applied Physics Letters, 2008), whose shifts were 0.25 to 0.6 V in size (Sivasubramani et al., VLSI Symposium 2007).", "limits": "There is no silicon channel, gate metal or fixed charge, and the layer was put at the interface by hand. The potentials have no explicit long-range electrostatics. PET-MAD's energies favour large dipoles more than r²SCAN's do, so it probably exaggerates differences between layers. The slab's free faces can set its gap. The melt's height is fixed by an assumed volume for each oxide, which the added thickness mostly repeats.", "note": "This is one small glass. Its step scatters from glass to glass by 0.6 to 1.2 V, depending on the layer, so only the mean of many is a prediction. A state's shares are as the DFT code divides it among the atoms, and another division would give other shares.", "zero_of_the_shifts": "The blank only adds HfO₂ to HfO₂, which should shift nothing, yet its vacuum step lies 0.26 ± 0.05 V from that of the stack with no layer, for an unknown cause. So the zero of these shifts is unsure by about that much, and those from the blank were mostly more negative than the measured ones.", "threshold_shift_of_all_cells_V": {"mean": -0.418, "standard_error": 0.079, "cells": 126, "mean_from_the_stack_with_no_layer": -0.154}, "r2SCAN": {"vacuum_step_hafnia_less_silica_eV": -1.773, "slab_gap_eV": 4.169, "highest_filled_state_shares": {"O": 0.93, "Si": 0.03, "Hf": 0.0, "Lu": 0.04, "Sr": 0.0}, "lowest_empty_state_shares": {"O": 0.4, "Si": 0.0, "Hf": 0.6, "Lu": 0.0, "Sr": 0.0}, "threshold_shift_V": 0.391, "largest_force_left_eV_per_angstrom": 0.045, "dopants": {"Lu": {"effective_coordination_number": 4.9, "oxygen_bond_angstrom": 2.207, "share_of_its_oxygens_on_Si": 0.7, "share_of_its_oxygens_on_Hf": 0.41}, "Sr": {"effective_coordination_number": 4.9, "oxygen_bond_angstrom": 2.528, "share_of_its_oxygens_on_Si": 0.8, "share_of_its_oxygens_on_Hf": 0.3}}, "Si_O_Si_bridges": 36, "oxygens_on_one_Si": 24, "O_O_bonds": 0}, "structure_from_the_learned_potentials": {"cell_angstrom": [10.5, 10.5, 29.0], "elements": "O O O O O O O O Si O Si O O O Si O Si O O Si O Si O O Si Si Si O O O Si O O O Si O Si O O O Si O O O O O O O O Si Si Si Si O Si O O O O Si O O Si O Si O Si O O O Si Si Hf O O Hf Hf O O O O Hf O O O O O Hf O Hf O O O O Hf O O Hf O Hf O Hf O O O O O O Hf O O O O Hf Hf Hf O Hf O O Hf O O O Hf O Hf O O O Hf Hf O O Hf O Hf O O O Hf O Hf O O O O Lu Lu O Sr Lu O O Lu Sr Lu O O O O Lu O", "tags": "0010101011011011001010000001111001010101011010001010001011110011101010112121222212122121111211212112121222112222121121221121221221221121111212111111111111111111111", "positions_angstrom": [[5.346, 7.885, 5.518], [6.791, 5.822, 5.919], [8.413, 9.74, 10.123], [0.037, 2.566, 6.734], [5.895, 5.421, 12.414], [3.437, 4.273, 8.153], [1.813, 9.13, 14.112], [1.665, 0.792, 5.766], [5.228, 1.907, 10.925], [6.313, 0.877, 10.26], [1.586, 2.216, 6.528], [7.293, 4.877, 9.991], [2.431, 9.951, 10.395], [2.336, 8.826, 7.265], [7.771, 0.621, 9.57], [1.747, 3.308, 9.977], [7.77, 0.373, 6.367], [4.191, 5.452, 5.895], [8.341, 4.561, 12.419], [1.474, 7.513, 7.741], [8.779, 1.466, 12.854], [8.383, 5.905, 6.188], [7.542, 0.557, 7.963], [5.347, 9.317, 7.715], [9.937, 8.491, 5.978], [5.214, 8.133, 8.83], [2.143, 9.734, 5.904], [1.056, 5.25, 11.71], [7.447, 8.693, 12.271], [4.283, 1.427, 12.158], [9.777, 1.522, 11.57], [5.153, 6.782, 7.914], [8.458, 3.424, 8.054], [4.274, 2.132, 16.897], [2.932, 2.97, 8.968], [2.489, 3.509, 15.445], [5.375, 6.476, 6.317], [8.902, 7.229, 10.685], [8.534, 5.994, 7.814], [4.017, 8.028, 9.886], [9.028, 3.075, 6.556], [9.518, 1.79, 16.058], [9.913, 4.664, 9.79], [8.937, 9.77, 6.068], [1.929, 7.828, 11.803], [9.098, 7.178, 5.442], [3.725, 9.862, 5.463], [1.899, 6.135, 6.962], [8.945, 1.63, 10.16], [8.52, 4.809, 8.924], [7.778, 8.35, 10.698], [2.922, 4.879, 6.722], [5.168, 9.394, 6.086], [10.449, 7.977, 7.433], [9.855, 7.025, 15.05], [0.84, 8.941, 5.2], [6.518, 8.048, 9.758], [0.038, 2.942, 11.824], [0.262, 0.279, 11.93], [0.599, 4.089, 10.756], [6.382, 10.398, 5.653], [2.355, 1.893, 7.915], [2.491, 8.356, 10.332], [4.236, 2.427, 9.749], [8.025, 1.291, 15.658], [8.192, 1.866, 5.859], [2.709, 2.23, 16.388], [2.261, 3.598, 5.931], [1.592, 7.432, 9.335], [8.988, 4.465, 5.704], [2.664, 7.952, 13.276], [6.914, 4.553, 11.556], [3.853, 2.544, 23.375], [6.241, 9.361, 18.265], [2.564, 4.297, 23.745], [4.764, 7.86, 17.668], [1.187, 4.296, 22.276], [0.065, 9.546, 21.979], [7.845, 6.039, 21.785], [7.839, 9.541, 21.784], [6.419, 6.111, 18.042], [3.849, 9.544, 23.376], [3.757, 9.838, 17.639], [5.318, 6.045, 21.978], [5.004, 7.794, 23.796], [6.848, 4.295, 20.174], [2.591, 9.544, 21.793], [5.315, 4.417, 17.751], [1.256, 7.831, 20.037], [5.317, 0.829, 18.165], [9.334, 3.152, 18.732], [7.809, 7.793, 23.737], [6.506, 0.75, 20.053], [1.474, 6.074, 17.958], [1.186, 7.797, 22.277], [9.426, 6.279, 19.047], [2.558, 0.794, 23.747], [2.606, 9.682, 19.528], [7.085, 0.639, 16.824], [3.855, 6.044, 23.373], [8.254, 10.259, 14.949], [6.438, 4.296, 22.27], [5.866, 8.252, 15.963], [10.25, 7.797, 23.8], [5.005, 4.295, 23.798], [2.561, 7.797, 23.749], [3.286, 7.799, 16.272], [1.529, 4.296, 20.186], [9.098, 9.544, 23.368], [2.595, 6.048, 21.792], [0.067, 2.547, 21.979], [5.314, 9.547, 21.98], [3.954, 4.054, 19.306], [9.1, 2.546, 23.369], [2.122, 9.358, 16.149], [7.559, 9.01, 16.506], [5.001, 0.796, 23.8], [2.612, 2.605, 19.724], [7.808, 0.797, 23.733], [10.248, 0.795, 23.797], [0.166, 7.568, 18.294], [6.348, 2.672, 18.24], [7.811, 4.298, 23.746], [6.885, 7.805, 20.222], [6.431, 0.796, 22.268], [7.842, 2.553, 21.785], [7.745, 9.624, 19.682], [0.07, 6.047, 21.984], [10.252, 4.294, 23.799], [3.924, 5.98, 17.884], [1.184, 0.796, 22.275], [9.099, 6.043, 23.371], [1.353, 0.858, 20.087], [9.96, 5.453, 14.576], [6.434, 7.796, 22.267], [3.741, 7.93, 19.499], [2.681, 5.944, 19.542], [2.288, 0.823, 15.682], [8.979, 0.69, 19.496], [2.593, 2.542, 21.793], [7.636, 6.064, 19.647], [5.315, 2.547, 21.98], [7.809, 2.495, 19.659], [1.156, 9.535, 17.963], [8.842, 8.792, 18.128], [7.372, 2.538, 14.847], [6.192, 3.065, 11.58], [10.368, 1.486, 18.105], [2.598, 0.086, 12.32], [3.946, 8.894, 12.909], [5.732, 7.439, 13.634], [9.855, 6.248, 12.203], [3.875, 0.924, 19.607], [2.952, 6.554, 13.987], [9.186, 3.38, 13.982], [5.063, 3.343, 13.98], [2.784, 5.648, 15.948], [1.839, 2.376, 17.802], [0.454, 7.657, 16.118], [9.986, 7.84, 13.625], [4.87, 4.794, 15.873], [9.12, 9.732, 13.082], [8.402, 7.409, 15.629]]}, "structure_after_r2SCAN": {"cell_angstrom": [10.5, 10.5, 29.0], "elements": "O O O O O O O O Si O Si O O O Si O Si O O Si O Si O O Si Si Si O O O Si O O O Si O Si O O O Si O O O O O O O O Si Si Si Si O Si O O O O Si O O Si O Si O Si O O O Si Si Hf O O Hf Hf O O O O Hf O O O O O Hf O Hf O O O O Hf O O Hf O Hf O Hf O O O O O O Hf O O O O Hf Hf Hf O Hf O O Hf O O O Hf O Hf O O O Hf Hf O O Hf O Hf O O O Hf O Hf O O O O Lu Lu O Sr Lu O O Lu Sr Lu O O O O Lu O", "tags": "0010101011011011001010000001111001010101011010001010001011110011101010112121222212122121111211212112121222112222121121221121221221221121111212111111111111111111111", "positions_angstrom": [[5.346, 7.885, 5.518], [6.791, 5.822, 5.919], [8.378, 9.872, 10.255], [0.037, 2.566, 6.734], [5.826, 5.516, 12.343], [3.437, 4.273, 8.153], [1.63, 9.403, 13.906], [1.665, 0.792, 5.766], [5.232, 2.002, 10.926], [6.297, 0.95, 10.269], [1.586, 2.216, 6.528], [7.288, 4.925, 9.964], [2.365, 10.016, 10.255], [2.336, 8.826, 7.265], [7.749, 0.715, 9.568], [1.745, 3.288, 9.989], [7.77, 0.373, 6.367], [4.191, 5.452, 5.895], [8.339, 4.778, 12.366], [1.474, 7.513, 7.741], [8.706, 1.734, 12.798], [8.383, 5.905, 6.188], [7.542, 0.557, 7.963], [5.347, 9.317, 7.715], [9.937, 8.491, 5.978], [5.214, 8.133, 8.83], [2.143, 9.734, 5.904], [1.173, 5.354, 11.622], [7.247, 8.718, 12.176], [4.235, 1.574, 12.14], [9.72, 1.747, 11.528], [5.153, 6.782, 7.914], [8.458, 3.424, 8.054], [3.732, 2.322, 16.4], [2.932, 2.97, 8.968], [1.864, 3.859, 15.172], [5.375, 6.476, 6.317], [8.917, 7.341, 10.635], [8.534, 5.994, 7.814], [4.027, 8.084, 9.913], [9.028, 3.075, 6.556], [9.146, 2.025, 15.845], [9.947, 4.731, 9.744], [8.937, 9.77, 6.068], [1.752, 7.96, 11.715], [9.098, 7.178, 5.442], [3.725, 9.862, 5.463], [1.899, 6.135, 6.962], [8.885, 1.779, 10.12], [8.52, 4.809, 8.924], [7.744, 8.401, 10.658], [2.922, 4.879, 6.722], [5.168, 9.394, 6.086], [10.449, 7.977, 7.433], [9.459, 7.429, 14.863], [0.84, 8.941, 5.2], [6.572, 8.073, 9.647], [0.014, 3.13, 11.814], [0.164, 0.475, 11.84], [0.643, 4.194, 10.714], [6.382, 10.398, 5.653], [2.355, 1.893, 7.915], [2.468, 8.424, 10.278], [4.252, 2.457, 9.721], [7.646, 1.586, 15.392], [8.192, 1.866, 5.859], [2.14, 2.555, 16.067], [2.261, 3.598, 5.931], [1.626, 7.414, 9.319], [8.988, 4.465, 5.704], [2.502, 8.204, 13.164], [6.908, 4.664, 11.539], [3.308, 3.018, 23.093], [5.69, 9.803, 17.976], [2.019, 4.771, 23.463], [4.228, 8.303, 17.407], [0.642, 4.77, 21.993], [-0.48, 10.02, 21.697], [7.3, 6.513, 21.502], [7.294, 10.015, 21.502], [5.978, 6.651, 17.754], [3.304, 10.018, 23.094], [3.202, 10.24, 17.346], [4.773, 6.519, 21.695], [4.458, 8.268, 23.514], [6.31, 4.774, 19.814], [2.046, 10.018, 21.51], [4.908, 4.924, 17.636], [0.729, 8.27, 19.803], [4.771, 1.244, 17.796], [8.789, 3.516, 18.387], [7.264, 8.267, 23.455], [5.956, 1.21, 19.772], [0.966, 6.552, 17.697], [0.641, 8.271, 21.995], [8.95, 6.706, 18.85], [2.013, 1.268, 23.465], [2.097, 10.149, 19.263], [6.645, 1.008, 16.549], [3.31, 6.518, 23.091], [7.818, 10.554, 14.694], [5.893, 4.77, 21.988], [5.357, 8.625, 15.705], [9.705, 8.271, 23.518], [4.46, 4.769, 23.516], [2.016, 8.271, 23.466], [2.717, 8.14, 16.097], [1.005, 4.76, 19.905], [8.553, 10.018, 23.086], [2.05, 6.522, 21.51], [-0.478, 3.02, 21.697], [4.769, 10.02, 21.698], [3.465, 4.466, 19.077], [8.555, 3.019, 23.087], [1.583, 9.725, 15.928], [7.057, 9.355, 16.24], [4.456, 1.27, 23.518], [2.104, 3.069, 19.447], [7.263, 1.271, 23.451], [9.703, 1.269, 23.515], [-0.355, 8.028, 18.085], [5.782, 3.071, 17.926], [7.266, 4.772, 23.464], [6.329, 8.273, 19.955], [5.886, 1.27, 21.986], [7.296, 3.027, 21.503], [7.168, 10.086, 19.402], [-0.475, 6.521, 21.702], [9.707, 4.768, 23.517], [3.459, 6.408, 17.708], [0.639, 1.27, 21.993], [8.554, 6.517, 23.089], [0.82, 1.336, 19.83], [9.802, 5.864, 14.525], [5.889, 8.27, 21.985], [3.206, 8.4, 19.255], [2.144, 6.413, 19.289], [1.578, 1.184, 15.404], [8.44, 1.117, 19.284], [2.048, 3.016, 21.511], [7.145, 6.56, 19.386], [4.77, 3.02, 21.697], [7.269, 2.923, 19.349], [0.612, 10.013, 17.786], [8.297, 9.186, 17.894], [7.111, 2.892, 14.602], [6.192, 3.166, 11.56], [9.91, 1.801, 17.915], [2.45, 0.298, 12.139], [3.785, 9.096, 12.733], [5.547, 7.569, 13.478], [10.004, 6.474, 12.122], [3.35, 1.38, 19.27], [2.771, 6.802, 13.866], [9.106, 3.618, 13.976], [4.815, 3.614, 13.832], [2.346, 5.935, 15.757], [1.37, 2.771, 17.534], [-0.097, 8.251, 15.954], [9.766, 8.175, 13.446], [4.398, 5.062, 15.76], [8.82, 9.985, 12.86], [7.936, 7.752, 15.309]]}, "run_times": ["melt and quench of 2 cells with the learned potential PET-MAD, 64 runs (163 atoms): 2,035 to 5,457 s each on 4 vCPUs (AMD EPYC, Intel Xeon).", "r²SCAN relaxation, 127 runs (163 atoms): 138 to 1,285 s each on 16 vCPUs (AMD EPYC, Intel Xeon).", "HSE06 single point, 4 runs (163 atoms): 678 to 1,212 s each on 16 vCPUs (Intel Xeon)."]}